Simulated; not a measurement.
{"formula": "CsUF5", "space_group": "Imma", "property": "refractive index and optical absorption", "method": {"name": "r²SCAN+U by independent particles, moved to HSE06's gap, without excitons, local fields, phonons or spin–orbit coupling", "program": "dft", "known_error": "We have no test on magnets, and in our tests on 54 other crystals with direct gaps over 1.2 eV, it missed the refractive index measured below the gap by 3% on average."}, "notes": ["In a magnet one shift for all transitions is crude, and those within an ion's own shell, which colour many such crystals, are missing. Its magnetic order, with its orbitals, has less symmetry than the given structure, and so adds to any difference between polarisations. Domains, or warmth, would average that part out. With uranium, spin–orbit coupling could lower the edge by anything from almost nothing to about 1.2 eV, and no value from this spectrum is corrected for that. If p, d or f levels of uranium form a band edge, spin–orbit coupling mixes them, which can brighten a weak or forbidden transition, though not one that parity forbids, and can shrink the spread between polarisations. r²SCAN+U misplaces the f levels of uranium, so the transitions from or to them are unreliable.", "Spin–orbit coupling, which is left out, splits a partly filled f shell, and may change the gap and this spectrum markedly.", "The onsets share the error of HSE06's gap. We have no test on such magnets, and in our tests on four magnetic dioxides of actinides HSE06 missed the measured gap by 0.3 eV on average.", "The remaining notes are on the crystal's structure and ground state.", "The ground state's moments on uranium are the spins alone, without the orbital moments that spin–orbit coupling brings. The real moments on uranium, and their order, may be quite different, or they may vanish.", "In our tests on UO₂, CeO₂ and CeF₃, the gap in r²SCAN+U was about 1 to 3 eV too narrow (against the measured gaps in Chen and Kaltsoyannis, J. Phys. Chem. C 126, 11426, 2022; Lukens et al., Chemical Science, 2023; and Itoh et al., Journal of Luminescence, 2009).", "With spin–orbit coupling a gap in r²SCAN+U is usually too narrow, so it needn't be nearer the real one than the gap without.", "r²SCAN+U can choose the wrong magnetic order, or give one to a crystal that really has none."], "caution": "Some of these results are doubtful; see the notes after them.", "values": {"refractive_index_at_long_wavelengths": 1.45, "electronic_permittivity": 2.1, "refractive_index_at_589_nm": 1.46, "refractive_index_at_589_nm_by_polarisation": {"along a": 1.47, "along b": 1.44, "along c": 1.47}, "birefringence_at_long_wavelengths": 0.029, "birefringence_at_589_nm": 0.029, "abbe_number": 66, "onset_of_direct_absorption_at_1_per_μm_eV": 4.31, "onset_above_band_gap_eV": 0.57, "onset_of_direct_absorption_at_10_per_μm_eV": 6.59, "direct_absorption_at_589_nm_per_μm": 0, "efficiency_of_an_ideal_solar_cell_0.5_μm_thick_by_direct_absorption_percent": 0.0}, "structure": {"cell": {"a": 8.717, "b": 8.893, "c": 8.613}, "sites": [["Cs", "4e", 0, 0.25, 0.4752], ["U", "4a", 0, 0, 0], ["F", "4e", 0, 0.25, 0.0757], ["F", "8f", 0.2454, 0, 0], ["F", "8h", 0, 0.0517, 0.7586]], "relaxed_in": "r²SCAN+U (U = 1 eV on uranium)", "starting_structure": "a calculated one from the Alexandria database"}, "ground_state": {"method": "r²SCAN+U", "program": "dft", "energy_above_hull_meV_per_atom": 90, "magnetic_order": "antiferromagnetic", "kind_of_order_is_decided_in_this_method": false}, "notes_on_the_results": {"notes": ["Every transition is moved up by 1.42 eV, which makes the least direct gap 3.74 eV, as in HSE06. That is also its band gap.", "The transition across r²SCAN+U's least direct gap, at Γ, is forbidden or nearly so: its Kane energy 2|p|²/m is under 0.01 eV. No transition at that point up to 3.0 eV higher has a mean Kane energy of 1 eV.", "Direct absorption that is under 1 per μm, but can still matter in a thick piece, begins at the least direct gap of 3.74 eV.", "Some polarisation reaches 1 per μm at 4.28 eV, but from 4.37 to 4.84 eV none does, and only at 6.54 eV do they all. By axis, it is first reached at 6.53 eV along a, 4.28 eV along b and 6.53 eV along c. In between, the strongest absorption falls back to 0.01 per μm, at 4.46 eV.", "Up to 11 eV, the mean ε₂, smoothed by 0.1 eV, has 5 peaks, of which the lowest in energy and the most prominent are 0.47 at 6.7 eV, 1.5 at 9.3 eV, 1.2 at 9.8 eV and 1.6 at 10.3 eV.", "The order of its spins splits polarisations that the given structure makes alike, so the spread of the onsets is unsure, and the birefringence may owe something to that order.", "A weaker band lies below the main absorption, and the onset at 1 per μm may be either's.", "The remaining notes are on the crystal's structure and ground state.", "The crystal lies 90 meV per atom above another structure of this formula, one built by analogy with a form of CsTbF₅, in space group Cmce.", "The magnetic order is undecided, since the lowest states are too close to rank with confidence.", "An order of the f orbitals strains the crystal by up to 0.2% and shifts atoms by up to 0.03 Å, which is averaged out in the structure that is given."]}, "run_times": {"this_property": ["HSE06 single point with band energies, 2 runs (14 atoms, 3×3×3 k-mesh, spin-polarised): 7.5 min (bands at 5 k-points) and 11 min (bands at 7 k-points) on 16 vCPUs (Intel Xeon).", "PBEsol+U single point, 2 runs (14 atoms, 2×2×2 k-mesh, spin-polarised): 17 to 63 s each on 4 vCPUs (Intel Xeon).", "PBEsol+U search for the lowest filling of the orbitals (14 atoms, 2×2×2 k-mesh, spin-polarised, light settings): 1.9 min on 4 vCPUs (Intel Xeon).", "r²SCAN+U single point with independent-particle optics, 2 runs (14 atoms, 108 k-points, spin-polarised): 91 s (1 k-point for the optics, 49 empty bands) and 31 min (86 empty bands, k·p interpolation between the k-points) on 16 vCPUs (Intel Xeon).", "Together these used 14 vCPU-hours."]}}